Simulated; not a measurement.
{"material": "amorphous In₆₃Sn₃₂Mg₅ oxide", "family": "amorphous oxide semiconductors", "design": {"base": "In", "second": "Sn", "second_percent": 32, "third": "Mg", "third_percent": 5, "fourth": null, "fourth_percent": 0}, "nominal_atomic_percent": {"In": 23.91, "Mg": 1.9, "O": 62.05, "Sn": 12.14}, "method": "One cell of this glass, which learned potentials quenched from the melt and DFT then relaxed. One cell's values scatter about the glass's. Springs kept the hot anions from pairing. So fast a quench leaves more disorder than a real glass has, and the composition may really crystallise or unmix. VASP then calculated the cells in r²SCAN+rVV10 at one k-point, without spin. A cell counts as relaxed if no force is over 0.15 eV/Å. A learned potential proposes how the ions follow a strain or a field, and directions in which it slides are pinned. That can leave one cell's modulus a fifth too high. The moduli are Voigt's averages, an upper bound. Neighbours are counted within 1.32 times the cation's usual distance to its three nearest anions, and their means are over the cations. The mean bond length averages each kind of bond's median. The formation energy is from the elements' crystals and molecules, whose runs had their own cutoff and k-meshes, with no correction. The electrons' responses are plain r²SCAN's. ε∞ is from our DFT code, by perturbation theory on a 3×3×3 mesh, with the cells as VASP had relaxed them. The ions' part of κ is VASP's, with Born charges from a finite field at one k-point. The spectrum is VASP's, of independent electrons on a 3×3×3 mesh, with the empty bands raised by HSE06's shift. Tauc's line is fitted where α is 30,000 to 200,000 per cm, and no gap is given where it ends well below the cells' lowest transitions. The index is at 633 nm, from our DFT code's ε∞, with that spectrum's dispersion.", "check_against_measurements": {"summary": "Against measurements on dense films and bulk glasses of oxides and oxynitrides, this method's mean error, and its root-mean-square error in a change, were: density 1% low and 5% (45 cases); Young's modulus 18% low and 21% (29 cases); index 1% high and 3% (34 cases); dielectric constant κ 3% low and 37% (76 cases); Tauc gap 13% low and 23% (31 cases, and 1 with no value). Over amorphous materials of all sorts, they were 1% high and 2% for 50 bond lengths, and 1% high and 13% for 53 coordination numbers. No formation energy or thermal conductivity was compared. Those cases had ε∞ from VASP's finite field at one k-point, so the index and κ with our DFT code's ε∞ haven't been compared with measurements.", "properties": {"density": {"bar": "met", "least_change_taken_as_resolved": "12%"}, "Young's modulus": {"bar": "missed, with an error in a change of 21% (23% among films), against a bar of 11% and 64% for predicting no change", "least_change_taken_as_resolved": "26%"}, "refractive index": {"bar": "missed, with an error in a change of 4.1% among films, against a bar of 3.5% and 19% for predicting no change", "least_change_taken_as_resolved": "7%"}, "dielectric constant κ": {"bar": "missed, with an error in a change of 37% (45% among films), against a bar of 15% and 90% for predicting no change", "least_change_taken_as_resolved": "57%"}, "mean bond length": {"bar": "missed, with an error in a change of 2.7% among films, against a bar of 2% and 22% for predicting no change", "least_change_taken_as_resolved": "4%"}, "mean coordination number": {"bar": "missed, with an error in a change of 13% (15% among films), against a bar of 10% and 69% for predicting no change", "least_change_taken_as_resolved": "17%"}}}, "atoms_in_the_cell": {"In": 24, "Mg": 2, "O": 62, "Sn": 12}, "density_g_per_cm3": 6.694, "youngs_modulus_gpa": 120.879, "mean_coordination": 5.605, "mean_bond_length_angstrom": 2.119, "formation_energy_ev_per_atom": -1.838, "static_dielectric_constant": 15.905, "refractive_index": 2.152, "bulk_modulus_gpa": 120.373, "shear_modulus_gpa": 45.354, "electronic_dielectric_constant": 4.368, "hse06_gap_between_levels_at_gamma_ev": 2.251, "failures": [], "structure_from_the_learned_potential": {"cubic_cell_side_angstrom": 10.917, "positions_angstrom": {"In": [[10.172, 6.97, 7.48], [5.261, 10.706, 7.314], [2.021, 5.673, 6.491], [4.213, 0.532, 4.082], [9.268, 4.037, 3.471], [0.925, 6.407, 2.256], [2.097, 1.483, 6.248], [9.275, 8.881, 2.139], [8.674, 10.578, 8.114], [0.341, 1.021, 9.098], [1.992, 9.447, 7.384], [10.319, 3.452, 6.444], [7.075, 7.707, 7.465], [8.34, 1.127, 1.253], [10.137, 0.543, 4.92], [6.562, 9.06, 10.699], [0.427, 8.728, 10.383], [6.543, 6.107, 2.002], [4.673, 7.325, 5.247], [1.99, 3.43, 3.628], [0.968, 8.677, 4.586], [8.605, 5.839, 10.206], [4.562, 3.534, 6.205], [5.171, 2.575, 0.91]], "Mg": [[3.146, 2.527, 9.417], [5.466, 4.957, 9.481]], "O": [[8.584, 10.616, 6.001], [9.117, 2.458, 4.848], [10.619, 7.748, 1.117], [3.113, 2.845, 7.499], [2.892, 8.061, 4.219], [2.321, 0.292, 8.681], [5.248, 4.56, 1.799], [1.6, 5.132, 0.428], [10.611, 6.884, 9.512], [8.321, 5.824, 2.97], [3.436, 2.379, 4.772], [2.639, 5.216, 2.828], [0.182, 5.016, 7.63], [7.774, 8.916, 8.98], [10.117, 4.413, 10.556], [7.899, 2.944, 2.372], [0.903, 1.517, 4.043], [4.651, 6.578, 10.638], [2.032, 2.347, 1.726], [5.572, 6.518, 8.236], [2.373, 8.627, 9.514], [4.063, 3.92, 10.505], [1.192, 2.897, 9.809], [7.911, 8.483, 3.641], [8.056, 0.392, 3.392], [7.205, 4.286, 10.158], [10.697, 9.856, 8.704], [5.431, 1.715, 2.787], [2.631, 7.45, 1.415], [6.785, 6.413, 5.656], [10.756, 10.07, 3.154], [1.411, 10.507, 0.349], [3.568, 8.069, 7.033], [3.896, 5.441, 5.735], [6.434, 3.678, 5.143], [7.494, 7.189, 0.478], [0.096, 4.344, 2.502], [4.681, 9.445, 0.796], [4.883, 9.468, 9.118], [0.873, 10.302, 5.83], [0.993, 7.547, 6.499], [8.545, 3.279, 7.569], [5.275, 9.696, 3.685], [10.422, 1.539, 1.289], [5.133, 7.125, 3.085], [6.829, 1.693, 10.879], [6.808, 0.802, 8.201], [0.16, 1.616, 7.024], [9.129, 5.081, 5.488], [9.19, 1.272, 9.454], [6.072, 9.046, 6.191], [8.301, 6.021, 8.08], [1.091, 4.141, 5.356], [2.566, 5.823, 8.61], [5.949, 3.765, 7.867], [8.941, 8.026, 6.267], [10.574, 7.23, 3.823], [6.071, 0.819, 5.319], [2.804, 10.463, 2.822], [3.533, 10.844, 6.194], [4.012, 1.244, 10.613], [8.196, 10.006, 0.788]], "Sn": [[3.353, 10.344, 10.359], [0.461, 3.278, 0.801], [3.888, 8.646, 2.514], [0.868, 5.12, 9.482], [3.923, 7.405, 8.902], [8.641, 6.897, 4.646], [7.022, 2.112, 4.017], [7.065, 10.015, 4.672], [7.388, 4.677, 6.688], [1.14, 0.51, 2.214], [7.488, 2.507, 9.128], [3.577, 5.469, 1.031]]}}, "structure_relaxed_by_dft": {"cubic_cell_side_angstrom": 10.9, "positions_angstrom": {"In": [[10.16, 6.985, 7.486], [5.236, 10.707, 7.306], [2.022, 5.678, 6.477], [4.2, 0.532, 4.071], [9.259, 4.028, 3.467], [0.924, 6.397, 2.26], [2.084, 1.472, 6.235], [9.233, 8.856, 2.122], [8.664, 10.558, 8.098], [0.345, 1.014, 9.097], [1.976, 9.423, 7.37], [10.305, 3.446, 6.438], [7.063, 7.702, 7.455], [8.326, 1.129, 1.237], [10.108, 0.54, 4.899], [6.548, 9.047, 10.684], [0.434, 8.709, 10.38], [6.535, 6.084, 2.0], [4.673, 7.307, 5.238], [1.991, 3.43, 3.621], [0.96, 8.67, 4.566], [8.597, 5.836, 10.2], [4.564, 3.522, 6.182], [5.156, 2.575, 0.915]], "Mg": [[3.144, 2.529, 9.395], [5.461, 4.949, 9.467]], "O": [[8.566, 10.603, 5.994], [9.093, 2.449, 4.846], [10.597, 7.731, 1.123], [3.125, 2.82, 7.48], [2.88, 8.034, 4.207], [2.325, 0.292, 8.655], [5.226, 4.546, 1.813], [1.596, 5.129, 0.426], [10.602, 6.871, 9.513], [8.315, 5.814, 2.962], [3.43, 2.376, 4.76], [2.638, 5.213, 2.826], [0.176, 5.019, 7.618], [7.763, 8.902, 8.975], [10.097, 4.397, 10.543], [7.888, 2.942, 2.357], [0.896, 1.519, 4.032], [4.66, 6.572, 10.624], [2.039, 2.342, 1.717], [5.565, 6.499, 8.213], [2.371, 8.608, 9.506], [4.055, 3.921, 10.483], [1.196, 2.894, 9.786], [7.899, 8.467, 3.648], [8.047, 0.385, 3.387], [7.198, 4.282, 10.155], [10.686, 9.822, 8.687], [5.425, 1.71, 2.785], [2.625, 7.446, 1.404], [6.778, 6.406, 5.645], [10.729, 10.05, 3.134], [1.403, 10.499, 0.34], [3.559, 8.042, 7.013], [3.893, 5.425, 5.718], [6.438, 3.681, 5.134], [7.494, 7.192, 0.495], [0.1, 4.332, 2.499], [4.673, 9.427, 0.792], [4.876, 9.451, 9.099], [0.853, 10.291, 5.816], [0.99, 7.549, 6.487], [8.54, 3.279, 7.573], [5.274, 9.686, 3.667], [10.408, 1.537, 1.279], [5.133, 7.116, 3.081], [6.802, 1.687, 10.859], [6.8, 0.806, 8.177], [0.154, 1.612, 7.028], [9.119, 5.072, 5.486], [9.176, 1.265, 9.459], [6.054, 9.04, 6.189], [8.29, 6.022, 8.078], [1.097, 4.133, 5.353], [2.563, 5.818, 8.597], [5.939, 3.751, 7.859], [8.931, 8.023, 6.257], [10.562, 7.204, 3.828], [6.054, 0.831, 5.317], [2.793, 10.442, 2.811], [3.516, 10.812, 6.171], [4.0, 1.245, 10.599], [8.176, 9.999, 0.774]], "Sn": [[3.349, 10.327, 10.341], [0.466, 3.272, 0.797], [3.882, 8.63, 2.511], [0.867, 5.108, 9.465], [3.921, 7.393, 8.885], [8.636, 6.881, 4.641], [7.016, 2.111, 4.009], [7.049, 10.001, 4.672], [7.38, 4.676, 6.69], [1.134, 0.51, 2.207], [7.478, 2.501, 9.118], [3.573, 5.468, 1.028]]}}, "run_times": ["r²SCAN response to a field in our DFT code, 4 runs (100 atoms): 27 to 32 s each on one H100."]}